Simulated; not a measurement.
{"material": "amorphous Si₀.₈Sn₀.₂O₂ on 4H-SiC", "family": "amorphous insulators on GaN and silicon carbide", "design": {"channel": "4H-SiC", "host": "Si", "guest": "Sn", "share": 0.2, "nitrogen": 0}, "what": "band alignment of amorphous Si₀.₈Sn₀.₂O₂ on 4H-SiC(0001)", "method": "The line-up is the mean of 10 stacks in r²SCAN, and the insulator's edges are the median of 6 vibrating cells in dielectric-dependent PBE0. All were quenched with the learned potential PET-MAD. The channel's edges are HSE06's, with spin–orbit coupling. The code is our DFT code, but for the channel's lattice and spin–orbit shift and the permittivity, which are VASP's. The interfaces are abrupt, with no interlayer. A stack has a gap if r²SCAN gives it over 0.3 eV at its one k-point. The others are averaged in, and the barriers are unsound if they are the majority. The optical permittivity is from r²SCAN in VASP.", "check_against_measurements": {"summary": "Barriers for holes were compared with 18 photoemission values from three groups, mostly of simple oxides on GaN. A change of insulator within one group's values was 0.63 eV off, against 1.03 eV for predicting no change, but among the metal oxides alone it was hardly better than predicting no change. Barriers for electrons failed the same check (1.6 eV off, no better than no change), and oxynitrides, the interface's own dipole and the other properties are unchecked.", "properties": {"barrier for holes": {"bar": "missed, with an error in a change of 0.63 eV, where 0.5 was allowed and predicting no change gives 1.03", "least_change_taken_as_resolved": "0.65 eV"}}, "failed": {"barrier for electrons": "an error in a change of 1.63 eV, against a bar of 0.50 and 1.60 for predicting no change"}}, "known_limit": "Against 12 measured cases on GaN and SiC, ten of this method's conduction edges were within about 0.8 eV, as often high as low. MgO's was about 3 eV too low, and that of an oxide of Al and Ti 1.5 eV too high. So a change in the barrier for electrons between insulators was no better than predicting none.", "caveats": ["By our own rule, a cell is partly crystallised if its cations' strongest Bragg peak is over half a perfect crystal's. Glassy ones have 0.15 to 0.4 of it, and some lie between.", "The hybrid's gaps of these glasses can miss those of real films by about 2 eV either way. Silica's is 9.9 eV against a measured 8.9 (Afanas'ev and Stesmans, 2000), and MgO's barriers on GaN are 2.3 eV for holes and 0.1 for electrons, against a measured 1.2 and 2.8 (Supardan and colleagues, 2019)."], "against_photoemission": "This very pair wasn't compared. In the check's SiO₂ on 4H-SiC, the insulator's conduction edge over the channel's valence edge is 0.13 eV above one group's measured value, and the barrier for holes is 0.88 eV above one group's measured value. This design may miss by another amount.", "percent_of_stacks_with_a_gap": 50.0, "channel_gap_ev": 3.137, "values": {"electron_barrier_ev": 0.933, "hole_barrier_ev": 3.267, "insulator_gap_ev": 7.338, "density_g_cm3": 2.785, "optical_permittivity": 2.294}, "standard_errors_of_sampling": {"electron_barrier_ev": 0.236, "hole_barrier_ev": 0.187, "insulator_gap_ev": 0.127, "density_g_cm3": 0.046, "optical_permittivity": 0.022}, "partly_crystallised_but_counted_with_the_rest": {"stacks": "0 of 10", "cells_of_the_glass": "0 of 6"}, "definitions": "The barrier for holes is the channel's valence edge less the insulator's, and that for electrons is the insulator's conduction edge less the channel's. By our own rule, the glass's valence edge passes over one filled level for every 20 anions, which in oxides usually puts it 0.2 to 0.7 eV under the highest, and with nitrogen can put it further. Its conduction edge passes over up to as many empty levels that are spread over fewer than ten atoms.", "run_times": ["r²SCAN and HSE06 on the channel's crystal in our DFT code (8 atoms): 8 s on 16 vCPUs (Intel Xeon).", "melt, quench and vibrations of the glass with PET-MAD, 6 runs (120 atoms): 2,360 to 2,807 s each on 4 vCPUs (AMD EPYC).", "r²SCAN relaxation of the glass in our DFT code, 6 runs (120 atoms): 118 to 1,053 s each on 16 vCPUs (AMD EPYC, Intel Xeon).", "levels of the glass in our DFT code, once with HSE06 and twice with dielectric-dependent PBE0, 6 runs (120 atoms): 264 to 503 s each on 16 vCPUs (AMD EPYC, Intel Xeon).", "melt and quench of the insulator on the channel with PET-MAD, 10 runs (285 atoms): 731 to 1,757 s each on 16 vCPUs (AMD EPYC, Intel Xeon).", "r²SCAN relaxation of the stack in our DFT code, 10 runs (381 atoms): 177 to 493 s each on 16 vCPUs (AMD EPYC, Intel Xeon)."]}